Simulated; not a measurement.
{"formula": "TaW3", "space_group": "Immm", "property": "optical response and colour of a metal", "method": {"name": "r²SCAN", "program": "dft", "known_error": "In our tests on 21 metals, its reflectance near 633 nm missed the measured one by 4 percentage points in the median, but by 19 to 28 in copper, TiN and AuAl₂, and in an earlier test by 38 in VN."}, "notes": ["The spectrum is that of independent particles, without local fields or spin–orbit coupling. The free electrons' damping isn't calculated, but taken as 0.1 eV. The transitions between bands are smeared by 0.1 eV, and their lifetimes, which would smooth peaks and dips, are left out.", "A reflectance is a flat surface's at normal incidence, and the colour is that of its mirror reflection in daylight. They and ε are means over polarisations. The film is free-standing and has that mean ε, and the sunlight is AM1.5G. The sphere is far smaller than the wavelength, and a value for a range is a mean over photon energy.", "The lowest plasmon is taken as the first energy at which ε₁ rises through zero with an ε₂ under 2, or under 5 if that zero is sharp."], "values": {"unscreened_plasma_energy_of_free_electrons_eV": 6.6, "least_unscreened_plasma_energy_over_polarisations_eV": 6.39, "polarisation_of_plasmon_and_onset": "none, as they are those of the mean ε", "lowest_plasmon_eV": null, "interband_onset_eV": null, "reflectance_percent": {"450 nm": 52, "550 nm": 54, "633 nm": 58, "650 nm": 59}, "permittivity_at_633_nm": {"ε1": -2.4, "ε2": 24}, "interband_ε2": {"0.5 eV": 42, "0.75 eV": 33, "1 eV": 33, "1.25 eV": 33, "1.5 eV": 30, "2 eV": 23, "3 eV": 19, "5 eV": 19}, "plasmonic_quality_−ε1/ε2_at_633_nm": 0.1, "colour_CIELAB": {"L*": 79, "a*": 2, "b*": 3, "C*": 3}, "sunlight_absorbed_by_an_opaque_piece_percent": 37, "daylight_through_a_10_nm_film_percent": 20, "width_of_hyperbolic_range_eV": 0.0, "absorption_of_a_small_sphere_in_water_um2_per_um3": {"400 to 700 nm": 12, "700 to 1350 nm": 4.3}, "mean_interband_ε2_from_800_to_2500_nm": 33}, "structure": {"cell": {"a": 3.196, "b": 4.516, "c": 9.052}, "sites": [["Ta", "2a", 0, 0, 0], ["W", "2c", 0.5, 0.5, 0], ["W", "4j", 0.5, 0, 0.2535]], "relaxed_in": "r²SCAN", "starting_structure": "a calculated one from the Open Quantum Materials Database"}, "ground_state": {"method": "r²SCAN", "program": "dft", "energy_above_hull_meV_per_atom": 5, "magnetic_order": "none"}, "notes_on_the_results": {"notes": ["The free electrons' plasma energy is 6.60 eV (6.7 along a, 6.7 along b and 6.4 along c). The mean ε₁ first rises through zero at 2.17 eV, but with an ε₂ of 22 that is too damped to count as a plasmon. The mean ε has no plasmon up to 24 eV.", "Up to 8 eV, the mean ε₂ of the transitions between bands has a local peak of 22 at 5.4 eV. It is already over 1 at 0.3 eV, the lowest energy that is looked at, so no onset is given.", "At 633 nm, depending on the polarisation, it reflects 60% along a, 58% along b and 57% along c, a contrast of 3 points.", "The absorption of a small sphere of it in water has no strong, clear peak between 0.5 and 5 eV, but rises to 25 μm² per μm³ by 5 eV. The sphere's plasmon needs ε₁ near −3.5 and a small ε₂.", "From 2.04 eV to 2.25 eV, ε₁ is negative for one polarisation and positive for another, and that is the widest of several such stretches. But to count as hyperbolic it has to be larger in size than ε₂ in both, and no such range is 0.05 eV wide. Within that stretch it comes nearest at 2.15 eV, where ε is −1.2 + 23i along a, −0.70 + 21i along b and 1.2 + 22i along c."]}, "run_times": {"this_property": ["r²SCAN single point with independent-particle optics (4 atoms, 960 k-points, 41 empty bands): 6.5 min on 4 vCPUs (AMD EPYC)."]}}